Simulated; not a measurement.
{"material": "amorphous As₃₀Sb₂₀Te₅₀", "family": "selector and phase-change alloys", "design": {"base": "Te", "second": "As", "second_percent": 30, "third": "Sb", "third_percent": 20, "fourth": null, "fourth_percent": 0}, "nominal_atomic_percent": {"As": 30.0, "Sb": 20.0, "Te": 50.0}, "method": "One cell of this glass, which learned potentials quenched from the melt and DFT then relaxed. One cell's values scatter about the glass's. The melts were cooled under a load, which was chosen to bring six trial glasses near their measured densities. So fast a quench leaves more disorder than a real glass has, and the composition may really crystallise or unmix. VASP then calculated the cells in r²SCAN+rVV10 at one k-point, without spin. A cell counts as relaxed if no force is over 0.15 eV/Å. A learned potential proposes how the ions follow a strain or a field, and directions in which it slides are pinned. That can leave one cell's modulus a fifth too high. The moduli are Voigt's averages, an upper bound. Neighbours are counted within 0.4 Å of the sum of their covalent radii but not across four-membered rings, and their means are over the atoms. The mean bond length averages each kind of bond's median. The formation energy is from the elements' crystals and molecules, whose runs had their own cutoff and k-meshes, with no correction. The electrons' responses are plain r²SCAN's. The spectrum is of independent electrons on a finer mesh, with the empty bands raised by HSE06's shift. Tauc's line is fitted where α is 100,000 to 400,000 per cm. The index is at 1550 nm, from that spectrum alone. The index leaves out the defects' absorption, below the Tauc gap or under 0.25 eV in r²SCAN. A nearly gapless cell's index can be a fifth from the others'.", "check_against_measurements": {"summary": "Against measurements on chalcogenide films and glasses, this method's mean error, and its root-mean-square error in a change, were: density 3% low and 4% (32 cases, and 1 with no value); Young's modulus 14% low and 20% (32 cases); index 7% high and 11% (18 cases); dielectric constant κ 4% high and 24% (8 cases, and 2 with no value); Tauc gap 22% low and 29% (27 cases). Over amorphous materials of all sorts, they were 1% high and 2% for 50 bond lengths, and 1% high and 13% for 53 coordination numbers. Between like materials the Tauc gap did no better than predicting no change. There were too few cases to judge dielectric constant κ. No formation energy or thermal conductivity was compared.", "properties": {"density": {"bar": "met", "least_change_taken_as_resolved": "10%"}, "Young's modulus": {"bar": "missed, with an error in a change of 20%, against a bar of 13% and 44% for predicting no change", "least_change_taken_as_resolved": "22%"}, "refractive index": {"bar": "missed, with an error in a change of 11%, against a bar of 3.5% and 22% for predicting no change", "least_change_taken_as_resolved": "13%"}, "mean bond length": {"bar": "missed, with an error in a change of 2.7% among films, against a bar of 2% and 22% for predicting no change", "least_change_taken_as_resolved": "4%"}, "mean coordination number": {"bar": "missed, with an error in a change of 13% (15% among films), against a bar of 10% and 69% for predicting no change", "least_change_taken_as_resolved": "17%"}}, "failed": {"Tauc gap, between like materials": "an error in a change of 29%, against a bar of 9% and 24% for predicting no change"}}, "atoms_in_the_cell": {"As": 30, "Sb": 20, "Te": 50}, "density_g_per_cm3": 5.587, "youngs_modulus_gpa": 23.513, "mean_coordination": 2.66, "mean_bond_length_angstrom": 2.754, "formation_energy_ev_per_atom": 0.06, "bulk_modulus_gpa": 19.509, "shear_modulus_gpa": 9.05, "failures": [], "structure_from_the_learned_potential": {"cubic_cell_side_angstrom": 14.71, "positions_angstrom": {"As": [[7.51, 3.978, 9.989], [11.82, 8.006, 12.66], [4.227, 12.122, 10.894], [10.302, 10.459, 3.27], [1.76, 14.349, 5.069], [9.045, 8.368, 2.769], [2.094, 2.257, 12.718], [14.008, 3.676, 11.015], [2.574, 10.679, 14.058], [2.715, 9.41, 8.196], [7.634, 8.2, 4.82], [10.653, 8.763, 14.684], [3.299, 5.618, 13.322], [9.283, 5.676, 9.854], [4.383, 8.985, 14.316], [2.906, 7.202, 0.455], [11.283, 8.335, 9.233], [8.569, 11.72, 2.048], [2.436, 10.563, 11.565], [7.498, 9.063, 0.967], [9.543, 9.172, 7.718], [9.257, 7.109, 6.411], [13.144, 6.321, 5.559], [10.1, 9.032, 11.24], [11.077, 7.364, 4.783], [14.373, 1.754, 12.601], [8.207, 7.438, 11.149], [0.41, 12.557, 6.104], [14.589, 1.049, 8.812], [1.7, 4.066, 14.373]], "Sb": [[7.323, 0.0, 4.098], [1.59, 6.843, 11.662], [5.304, 5.992, 2.033], [0.768, 13.531, 2.722], [3.733, 12.557, 4.865], [12.31, 0.322, 1.394], [2.848, 14.491, 11.006], [12.252, 10.369, 1.425], [10.015, 5.495, 3.133], [14.384, 8.754, 5.661], [3.54, 1.682, 2.656], [12.874, 10.504, 9.009], [1.992, 4.97, 6.902], [8.63, 1.185, 8.206], [11.587, 3.003, 6.979], [9.211, 12.085, 6.717], [5.678, 0.281, 13.664], [14.143, 3.991, 3.602], [11.87, 12.595, 12.523], [8.133, 11.908, 10.71]], "Te": [[5.604, 0.193, 6.598], [13.501, 9.954, 12.095], [7.265, 6.542, 0.095], [6.809, 5.73, 4.455], [0.053, 1.804, 1.809], [5.195, 9.602, 2.137], [5.025, 2.494, 4.979], [2.81, 4.952, 4.076], [4.875, 13.855, 2.442], [12.169, 5.964, 1.332], [8.741, 2.924, 1.104], [14.345, 14.348, 11.043], [0.368, 8.265, 8.571], [5.253, 5.295, 10.098], [9.014, 14.306, 1.655], [14.156, 5.022, 13.303], [13.877, 13.26, 14.433], [9.826, 0.034, 5.86], [11.026, 1.907, 9.595], [2.459, 0.633, 8.286], [8.776, 3.556, 6.662], [0.422, 2.747, 6.026], [8.23, 14.685, 11.76], [12.593, 5.445, 7.951], [11.495, 3.03, 3.873], [12.121, 10.437, 6.203], [2.337, 12.038, 7.859], [2.367, 7.74, 4.069], [11.276, 3.419, 0.166], [10.6, 12.538, 9.422], [2.775, 0.264, 14.332], [1.703, 4.183, 10.07], [13.312, 13.955, 7.406], [6.754, 12.416, 8.166], [7.799, 3.571, 12.633], [5.325, 1.171, 11.01], [7.23, 11.859, 4.433], [5.275, 3.255, 1.012], [10.706, 0.485, 12.97], [12.798, 13.257, 3.589], [1.939, 10.895, 3.287], [0.851, 8.585, 14.108], [4.596, 3.987, 7.642], [5.41, 12.155, 13.261], [10.284, 4.858, 12.238], [9.738, 11.213, 13.94], [4.029, 8.3, 6.221], [7.257, 8.842, 9.14], [3.968, 8.445, 11.213], [13.794, 8.344, 2.711]]}}, "structure_relaxed_by_dft": {"cubic_cell_side_angstrom": 14.87, "positions_angstrom": {"As": [[7.483, 4.255, 9.865], [11.883, 8.161, 12.898], [4.387, 12.192, 10.898], [10.33, 10.559, 3.384], [1.771, 14.559, 5.113], [9.038, 8.504, 2.83], [2.15, 2.245, 12.899], [14.329, 3.55, 10.996], [2.604, 10.664, 14.05], [2.655, 9.441, 8.313], [7.671, 8.174, 4.905], [10.646, 8.95, 0.02], [3.405, 5.524, 13.316], [9.319, 5.907, 10.122], [4.539, 9.066, 14.349], [3.168, 7.162, 0.272], [11.38, 8.531, 9.431], [8.62, 11.822, 2.086], [2.592, 10.585, 11.54], [7.462, 9.215, 1.035], [9.743, 9.38, 7.789], [9.42, 7.257, 6.501], [13.227, 6.497, 5.648], [10.205, 9.269, 11.45], [11.174, 7.543, 4.789], [14.599, 1.711, 12.702], [8.254, 7.707, 11.395], [0.464, 12.687, 6.105], [14.83, 0.903, 9.002], [1.684, 4.139, 14.468]], "Sb": [[7.441, 14.867, 4.153], [1.73, 6.834, 11.696], [5.228, 6.066, 2.166], [0.876, 13.62, 2.74], [3.839, 12.84, 4.933], [12.456, 0.39, 1.59], [3.028, 14.557, 11.099], [12.302, 10.462, 1.523], [10.096, 5.645, 3.092], [14.546, 8.884, 5.714], [3.597, 1.672, 2.442], [13.044, 10.633, 9.163], [1.607, 4.876, 7.158], [9.061, 0.977, 8.497], [11.916, 3.278, 7.095], [9.356, 12.284, 6.751], [5.946, 0.271, 13.635], [13.828, 4.021, 3.668], [12.003, 12.785, 12.78], [8.258, 11.971, 10.718]], "Te": [[5.603, 0.242, 6.535], [13.697, 10.024, 12.398], [7.091, 6.728, 0.137], [7.204, 5.591, 4.457], [14.861, 1.978, 1.962], [5.113, 9.714, 2.104], [5.194, 2.451, 4.836], [2.045, 4.864, 4.016], [4.985, 13.996, 2.442], [12.638, 5.876, 1.446], [9.242, 3.018, 1.091], [14.567, 14.376, 11.241], [0.303, 8.347, 8.675], [5.503, 5.893, 9.372], [9.228, 14.321, 1.73], [14.358, 5.056, 13.218], [13.998, 13.597, 14.658], [10.002, 0.137, 5.909], [11.524, 1.959, 9.551], [2.52, 0.477, 8.422], [8.295, 3.506, 7.407], [14.728, 2.632, 6.387], [8.409, 0.064, 11.826], [12.568, 5.827, 8.104], [10.914, 2.944, 3.852], [12.248, 10.539, 6.346], [2.379, 12.032, 7.872], [2.299, 7.646, 4.184], [11.766, 3.452, 0.05], [10.744, 12.72, 9.528], [2.887, 0.341, 14.565], [1.88, 4.079, 10.059], [13.554, 13.97, 7.573], [6.935, 12.602, 8.229], [7.975, 3.686, 13.358], [5.39, 1.202, 11.02], [7.315, 11.987, 4.5], [5.307, 3.423, 0.969], [10.794, 0.451, 13.158], [13.053, 13.345, 3.642], [1.936, 11.055, 3.488], [0.943, 8.558, 14.129], [4.43, 4.078, 7.333], [5.495, 12.312, 13.3], [10.298, 4.881, 12.359], [9.828, 11.367, 14.191], [3.875, 7.991, 6.472], [7.435, 9.192, 9.355], [4.129, 8.429, 11.336], [13.968, 8.451, 2.747]]}}, "run_times": ["melt and quench on a learned NEP in LAMMPS, and an anneal on PET-MAD-S 1.6, 6 runs (100 atoms): 879 to 1,282 s each on 4 vCPUs (AMD EPYC).", "r²SCAN+rVV10 relaxation in VASP, 6 runs (100 atoms): 863 to 1,622 s each on 16 vCPUs (AMD EPYC, Intel Xeon).", "r²SCAN response to a field in VASP, with no result, 3 runs: 86 to 8,755 s each on 16 vCPUs (AMD EPYC, Intel Xeon).", "r²SCAN+rVV10 elastic constants in VASP, 6 runs (100 atoms): 974 to 2,026 s each on 16 vCPUs (AMD EPYC).", "HSE06 levels in VASP, 4 runs (100 atoms): 194 to 258 s each on 16 vCPUs (AMD EPYC, Intel Xeon).", "r²SCAN optical spectrum in VASP, 4 runs (100 atoms): 403 to 914 s each on 16 vCPUs (AMD EPYC, Intel Xeon).", "r²SCAN response to a field in VASP (100 atoms): 4,752 s on 16 vCPUs (AMD EPYC).", "r²SCAN+rVV10 force constants in VASP (100 atoms): 708 s on 16 vCPUs (Intel Xeon)."]}